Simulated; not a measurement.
{"material": "amorphous Si₄₉Y₃₀Al₂₁ oxynitride with 18% N", "nominal_atomic_percent": {"Al": 8.07, "N": 11.08, "O": 50.47, "Si": 18.84, "Y": 11.53}, "how_its_cells_were_made": "The learned potential PET-MAD-S 1.6 cooled 6 melts of about 99 atoms (starting temperature 3600 to 4300 K) at 79 to 94 K/ps, with its pressure corrected to DFT's, to 45% of their starting temperature, and then to 300 K in a few ps. VASP, in r²SCAN+rVV10 without spin, then relaxed each glass's atoms and volume at 0 K. Springs kept the hot anions from pairing. So fast a quench leaves more disorder than a real glass has, and the composition may really crystallise or unmix.", "cells": 6, "density": {"method": "The volume that VASP's r²SCAN+rVV10 gave after the learned potential's quench.", "known_error": "It was 4% from the measured density (root mean square) in 45 oxide glasses and dense films.", "g_per_cm3": 3.57}, "thermal_conductivity": {"method": "Calculated by the harmonic theory of Allen and Feldman, in r²SCAN+rVV10 without spin, by our plane-wave PAW DFT code. That relaxed each cell's atoms again at its volume, to 0.003 eV/Å, and found its force constants by perturbation theory, at 500 eV and Γ. They were interpolated to 4×4×4 wavevectors, with the long-ranged forces of the Born charges. A mode's diffusivity sums its couplings to the others by the heat flux, and we gave that sum's delta function a Gaussian's standard deviation of 1.4 to 1.5 meV, which is four spacings of the lower half of the modes. The modes have Bose–Einstein statistics, and the structure is frozen at every temperature. Anharmonicity, the long free paths of sound waves, any electrons' heat and a film's interfaces are left out.", "known_error": "It usually reads low, and it failed its check on films. For about 55 bulk oxide glasses at room temperature, it gave a median 0.8 of the measured value, and 0.65 to 1.1 for eight in ten. About a quarter of those were measured as diffusivities, which we multiplied by our own heat capacities. For 19 oxide and nitride films the median was 0.8 too, but that range was 0.5 to 1.6, and it predicted the changes between one laboratory's films no better than assuming none. In–Zn and In–Ga–Zn oxides read 0.45 to 0.75, and no oxide of Hf or Zr could be checked. Other temperatures are nearly unchecked, and the cold values can be much lower still, as Si₃N₄'s was at 100 K.", "numerical_tests": "In tests on three to fourteen oxide cells each, other k-points, a higher cutoff or HSE06 moved the value at 300 K by under 2%. Twice the atoms moved Al₂O₃'s by 2%, and SiO₂'s by −1 ± 8%. VASP's force constants, with our own sum, agreed within 3% in two cells.", "cautions": ["Some of these results are doubtful; see the notes after them."], "at_300_k_w_per_m_k": 0.867, "its_standard_error_over_the_cells": 0.009, "by_cell_at_300_k_w_per_m_k": {"1": 0.845, "2": 0.89, "3": 0.85, "4": 0.848, "5": 0.873, "6": 0.898}, "thermal_diffusivity_at_300_k_mm2_per_s": 0.409, "by_temperature_w_per_m_k": {"100 K": 0.417, "150 K": 0.59, "200 K": 0.713, "250 K": 0.802, "300 K": 0.867, "400 K": 0.955, "500 K": 1.01, "600 K": 1.04}, "notes_on_the_results": {"cautions": ["In cell 4, some interpolated modes away from Γ are imaginary, and are left out."]}}, "minimum_thermal_conductivity": {"method": "Cahill and Pohl's formula, for comparison, with the speeds of sound from Voigt's averages of VASP's r²SCAN+rVV10 elastic constants. For those a learned potential proposed how the ions follow a strain.", "known_error": "For about 75 oxides and nitrides, the value at 300 K was a median 1.0 times the measured one, and 0.7 to 1.6 for eight in ten. Such cells' Young's moduli average about a fifth under the measured ones, so the speeds are probably a tenth low.", "longitudinal_and_transverse_speeds_km_per_s": [6.33, 3.49], "at_300_k_w_per_m_k": 1.1, "at_high_temperature_w_per_m_k": 1.4}, "thermodynamics": {"method": "Our harmonic sums over the same r²SCAN+rVV10 modes of our DFT code, at constant volume.", "known_error": "They weren't checked against measurements. They leave out anharmonicity, expansion, the glass transition and the configurational entropy.", "heat_capacity_j_per_g_k": {"100 K": 0.213, "150 K": 0.337, "200 K": 0.441, "250 K": 0.525, "300 K": 0.594, "400 K": 0.692, "500 K": 0.754, "600 K": 0.795}, "vibrational_entropy_at_300_k_j_per_k_and_mole_of_atoms": 15.3, "zero_point_energy_mev_per_atom": 90.7}, "vibrations": {"method": "Our sums over the same harmonic r²SCAN+rVV10 modes and Allen–Feldman diffusivities of our DFT code, with the cells pooled. A participation ratio is 1 where all atoms share a mode's energy equally.", "known_error": "They weren't checked against measurements. In four cells of various glasses, VASP's wavenumbers agreed within about 5 cm⁻¹ (root mean square). So small a cell describes the lowest band poorly, and overstates a localised mode's participation ratio.", "columns": ["per cent of the modes", "their mean diffusivity in mm²/s", "per cent of the conductivity at 300 K", "their mean participation ratio at Γ", "per cent of the infrared intensity at Γ, by the Born charges of every cell"], "by_wavenumber_per_cm": {"0 to 100": [5.2, 0.812, 15.8, 0.21, 0.7], "100 to 200": [14.3, 0.549, 28.2, 0.33, 3.1], "200 to 300": [14.2, 0.42, 20.0, 0.44, 5.3], "300 to 400": [12.9, 0.373, 14.4, 0.43, 7.5], "400 to 500": [12.0, 0.322, 10.0, 0.41, 10.8], "500 to 600": [9.0, 0.257, 5.1, 0.34, 8.6], "600 to 700": [6.4, 0.2, 2.3, 0.25, 6.9], "700 to 800": [5.5, 0.15, 1.2, 0.19, 9.2], "800 to 900": [6.5, 0.137, 1.0, 0.15, 17.3], "900 to 1000": [7.3, 0.19, 1.2, 0.17, 16.8], "1000 to 1100": [4.9, 0.227, 0.7, 0.12, 10.2], "1100 to 1200": [1.5, 0.159, 0.1, 0.05, 3.2], "1200 to 1300": [0.2, 0.057, 0.0, 0.02, 0.5]}}, "dielectric_response": {"method": "Perturbation theory in r²SCAN+rVV10 by our DFT code, on a shifted 2×2×2 mesh, with the ions' part from the harmonic modes at Γ. One soft mode can dominate that part in a cell, so these are medians over every cell.", "known_error": "These weren't themselves checked against measurements. In 356 oxide cells both constants were a median 2% above those of a method in VASP, whose static constant erred by about 25% against measured oxides. That one was 1.6 to 1.8 times too high for five of nine films with much La or Zr, and only 0.4 to 0.6 of the four highest measured constants, those of Nb₂O₅, SrTa₂O₆, LaLuO₃ and a bismuth borate.", "electronic_dielectric_constant": 3.16, "static_dielectric_constant": 10.4, "mean_born_charges_e": {"Al": 2.73, "N": -2.26, "O": -1.96, "Si": 3.17, "Y": 3.67}}, "run_times": ["r²SCAN+rVV10 relaxation, perturbation theory with a field and Allen–Feldman sums in our DFT code, 6 runs (99 to 101 atoms): 368 to 450 s each on 16 vCPUs (AMD EPYC)."]}